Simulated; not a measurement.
{"formula": "CdSe", "space_group": "F-43m", "property": "relaxed structure and ground state", "method": {"name": "LAK", "program": "VASP 6.6.1", "in_general": "The crystal is relaxed with density functional theory in VASP, a plane-wave PAW code, using LAK, a meta-GGA functional, with spin. DFT starts from a learned potential's guess (PET-MAD or PET-OMat) where that lies near the starting structure, and from the starting structure too where the guess goes far. A few collinear magnetic orders are tried wherever a moment survives, and the relaxation keeps the starting symmetry unless such an order lowers it. All this is at 0 K, for perfectly ordered crystals, without zero-point energy, spin–orbit coupling, a Hubbard U or long-range dispersion forces. VASP gives the energies, forces and stresses, and our own optimiser moves the atoms and the cell, with the stress corrected for the finite cutoff."}, "structure": {"cell": {"a": 6.229}, "sites": [["Cd", "4a", 0, 0, 0], ["Se", "4c", 0.25, 0.25, 0.25]], "relaxed_in": "LAK", "starting_structure": "a calculated one from the Materials Project", "before_relaxation": {"space_group": "F-43m", "cell": {"a": 6.141}, "sites": [["Cd", "4a", 0, 0, 0], ["Se", "4c", 0.25, 0.25, 0.25]]}}, "values": {"volume_Å3_per_atom": 30.22, "density_g_per_cm3": 5.26, "formation_energy_eV_per_atom": -0.844, "band_gap_eV": 1.22, "least_direct_gap_eV": 1.22, "magnetic_order": "none"}, "notes_on_the_results": {"notes": ["Relaxed CdSe: space group F-43m, 2 atoms in the primitive cell, 30.22 Å³ per atom, 5.26 g/cm³", "Neighbours: Cd has 4 Se at 2.70 Å [CdSe₄ tetrahedron]. Se has 4 Cd at 2.70 Å.", "Formation energy: −0.844 eV per atom, from hcp Cd (space group P6_3/mmc) and trigonal Se (space group P3_121).", "Magnetism: no moments survive from a start with parallel spins.", "Band gap (LAK): 1.22 eV, direct, at Γ."]}, "run_times": {"this_calculation": ["VASP, LAK single point, 2 runs (2 atoms): 28 s (7×7×7 k-mesh) and 30 s (5×5×5 k-mesh, spin-polarised, light settings) on 4 vCPUs (AMD EPYC).", "The learned potential PET-OMat, finite-difference Hessian to precondition DFT's relaxation (2 atoms): 9 s on 4 vCPUs (Intel Xeon).", "VASP, LAK relaxation (2 atoms, 5×5×5 k-mesh, 3 steps): 57 s on 4 vCPUs (AMD EPYC).", "VASP, LAK single point with band energies (2 atoms, 5×5×5 k-mesh, bands at 47 k-points): 64 s on 4 vCPUs (AMD EPYC).", "Together these used 13 vCPU-minutes."]}}